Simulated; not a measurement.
{"formula": "Tm3Ni6Al2", "space_group": "Im-3m", "property": "surface energy and work function", "of": {"face": "(1 1 0)", "terminations": ["2 Tm, with 5 Ni at 0.25 Å beneath it as cut", "Tm2Ni2Al2, with 2 Tm at 1.83 Å beneath it as cut"]}, "method": {"name": "r²SCAN on a slab", "program": "our DFT code", "known_error": "In our r²SCAN tests, work functions were 0.2 eV too low on average and up to 0.7 (37 faces of 16 crystals), and five elements' mean surface energies within 21% of measurement; compounds' are untested."}, "notes": ["The slab has no spin, so any moment that Ni would take up at the face is left out.", "The surface stress is rough: in our test on one face of a metal, it went from 0.8 to 1.9 N/m with the mesh and the thickness.", "The cut breaks 14.7 Tm–Ni (2.73 to 2.96 Å), 11.0 Ni–Ni (2.53 to 2.90 Å), 11.0 Tm–Al (3.13 Å), 11.0 Tm–Tm (3.65 Å) and 7.3 Ni–Al (2.43 Å) bonds per nm², for the two new faces together.", "The slab's two sides differ, so its energy and stress are their means, and any pair of numbers is in the order of the terminations.", "The slab is bare and stoichiometric. A learned potential (PET-OMat) chose its cut and starting positions, from which r²SCAN relaxed it, with its middle held. A reconstruction may have been missed, and no other thickness was tried.", "The remaining notes are on the crystal's structure and ground state.", "Tm is calculated as trivalent, with its 4f electrons held in the core, so their moment and levels are left out. Its PAW file is pslibrary's, regenerated with an added f projector that was set by agreement with VASP."], "structure": {"cell": {"a": 8.774}, "sites": [["Tm", "12e", 0.2943, 0, 0], ["Ni", "24h", 0, 0.3347, 0.3347], ["Al", "8c", 0.25, 0.25, 0.25]], "relaxed_in": "r²SCAN", "starting_structure": "a calculated one from the Materials Project", "slab": {"atoms": 44, "thickness_A": 12.4, "surface_cell": {"a": 7.6, "b": 7.6, "gamma": 109.5}}}, "values": {"mean_surface_energy_J_per_m2": 1.65, "work_function_eV": [3.41, 3.85], "mean_tensile_surface_stress_averaged_over_directions_N_per_m": 1.3, "outer_atoms_move_out_from_slab_middle_A": [{"Tm": 0.01}, {"Al": 0.08, "Tm": 0.01, "Ni": -0.23}]}, "ground_state": {"method": "r²SCAN", "program": "our DFT code", "energy_above_hull_meV_per_atom": 0, "magnetic_order_without_4f_moments": "none"}, "run_times": {"this_property": ["The learned potential PET-OMat, first guess at the structure, which DFT may not use (22 atoms): 7 s on 4 vCPUs (AMD EPYC).", "The learned potential PET-OMat, screening and relaxations of candidate slabs, 4 runs: from 44 s (at most 112 atoms, 1 face) to 2.4 min (at most 112 atoms, 7 faces) on 16 vCPUs (Intel Xeon), summing to 5.2 min.", "Our DFT code, r²SCAN relaxation in a fixed cell, 5 runs (cell with vacuum): from 47 s (44 atoms, 25 k-points, 4 steps) to 2.0 min (66 atoms, 15 k-points, 5 steps) on 16 vCPUs, summing to 7.7 min.", "Our DFT code, r²SCAN single point, 8 runs: from 47 s (44 atoms, 64 k-points, cell with vacuum) to 3.5 min (66 atoms, 40 k-points, cell with vacuum) on 16 vCPUs, summing to 15 min.", "Together these used 7.5 vCPU-hours.", "These runs were for 5 cuts of its faces together."]}}